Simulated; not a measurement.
{"property": "adsorption energy", "adsorbate": "AlMe2(OiPr)", "adsorbate_name": "isopropoxodimethylaluminium", "adsorbate_formula": "C5H13AlO", "surface": "bare α-Al₂O₃(0001)", "series": ["Adsorption of compounds of Al on bare α-Al₂O₃(0001), changing the ligands", "Adsorption of AlMe2(OiPr) on bare oxides, changing the oxide", "Adsorption of AlMe2(OiPr) on α-Al₂O₃(0001), changing how the surface is ended"], "definition": "The energy of the slab with one adsorbate, less those of the relaxed clean slab and the free adsorbate, so that a negative one means binding. It has no zero-point, thermal or spin–orbit term.", "method": "Plane-wave PAW DFT, with a dipole correction and Gaussian smearing of 0.01 eV, extrapolated to none. r²SCAN+rVV10 relaxed the slabs at a cutoff of 570 eV with the Γ point. rev-vdW-DF2, RPBE-D3, HSE06-D3 and ωB97M-V are self-consistent single points on those structures, at 510 eV (570 for ωB97M-V). D3 is the dftd3 library's, with zero damping for RPBE and Becke–Johnson damping for HSE06. The free adsorbate is in a box, at Γ, relaxed from a conformer that the learned potential OrbMol chose. The DFT code's cutoffs are the middle of a smooth edge, and its single points have its search for lower electronic states. The slab's runs have no spin, and that with the adsorbate was tested for a magnetic state.", "slab": "The slab was cut from the bulk crystal, with 4 Al–O₃–Al layers, of which the lowest is held. Its back is bare and relaxed. Its cell has 56 Al and 84 O, and one adsorbate on one side, which is 0.73 per nm².", "search": "The learned potential PET-MAD with D3 and another learned potential proposed poses from 240 starts and 48 further moves. DFT took a few steps in 13 trials, and went on to relax 6. The search was for the whole molecule, and didn't look for its reactions, whose products may lie much lower. Starts were put in contact, so a barrier may lie between the gas and a structure here.", "known_errors": "Against 25 measured energies of small molecules on bare MgO, TiO₂ and ZnO, r²SCAN+rVV10 passed our check. It missed them by 0.12 eV on average (20% of their mean), always binding too strongly, and changes between like cases by 0.08 eV (23%). The other methods' errors in the energies were 9% in rev-vdW-DF2, 17% in RPBE-D3, 24% in HSE06-D3 and 19% in ωB97M-V. None of those adsorbates had Al, so this case counts as unchecked. In 76 adsorptions of molecules on silicon and, less often, its oxide and nitride, mostly weak ones, the mean differences from our values corrected to CCSD(T) were 8% (0.05 eV) for r²SCAN+rVV10, 10% for rev-vdW-DF2, 12% for ωB97M-V, 15% for RPBE-D3 and 17% for HSE06-D3. In 70 random cases, two searches that were at least as thorough as this one differed by over 0.05 eV in five (by up to 1.2 eV, or about 50%), and in a sixth only one of them found a minimum with the molecule whole. So a lower structure is missed in a few per cent or more. In 25 cases, 1.3 to 2 times the area moved the energy by 0.02 eV on average (1%), and 0.19 at most. In 27 cases on nine crystalline faces, a slab half as thick again moved it by 0.01 eV on average (1%) and 0.08 at most, but on rutile TiO₂(110) the thickness moved it by up to 0.3 eV (12%).", "notes": ["The energies count from a single molecule, but its vapour can be largely dimers or larger clusters, from which it would bind less strongly."], "adsorption_energy_eV": {"r²SCAN+rVV10": -5.09, "rev-vdW-DF2": -4.58, "RPBE-D3": -4.45, "HSE06-D3": -5.21, "ωB97M-V": -5.04}, "agreement": "The 5 functionals agree on the sign. They span 0.76 eV, or 15% of r²SCAN+rVV10's value.", "lower_product_from_another_start": {"about": "So in r²SCAN+rVV10 the whole adsorbate is at best metastable. The barrier to this wasn't calculated and may be high, and other products may lie lower.", "binding": "It is split into C4H10AlO (bonded to the surface's Al and O) and CH3 (bonded to the surface's Al). Within the adsorbate 1 Al–C bond opened.", "energy_from_the_same_zero_eV": {"r²SCAN+rVV10": -5.14, "rev-vdW-DF2": -4.66, "RPBE-D3": -4.53, "HSE06-D3": -5.26, "ωB97M-V": -5.12}}, "log10_of_the_desorption_rate_per_s": {"about": "Only an estimate, which takes the binding energy for the barrier. Its prefactor of 1e16 per second is assumed, and could be off by two or three powers of ten. Each 0.1 eV of error in the energy is about another, and r²SCAN+rVV10 mostly binds too strongly, so the true rate is probably higher, and may lie outside the range. A reaction may come first.", "150 °C": {"r²SCAN+rVV10": -45, "range_over_the_functionals": [-46, -37]}, "300 °C": {"r²SCAN+rVV10": -29, "range_over_the_functionals": [-30, -23]}}, "in_r²SCAN+rVV10": {"geometry": {"about": "A bond here is a distance within 0.4 Å of the sum of two covalent radii, or 0.3 Å with H.", "binding": "Its O is bonded to 1 Al of the surface; its Al is bonded to 3 O of the surface; 2 of its C are each bonded to 1 Al of the surface.", "bonds_to_the_surface": {"adsorbate O (which had bonds to 1 C and 1 Al) to surface Al (which had bonds to 3 O)": {"ang": [1.85], "bond_index_ICOBI": [0.49]}, "adsorbate Al (which had bonds to 2 C and 1 O) to surface O (which had bonds to 3 Al)": {"ang": [1.9, 1.91, 1.93], "bond_index_ICOBI": [0.37, 0.35, 0.35]}, "adsorbate C (which had bonds to 1 Al and 3 H) to surface Al (which had bonds to 3 O)": {"ang": [2.12, 2.14], "bond_index_ICOBI": [0.43, 0.4]}}, "height_of_its_lowest_Al_over_the_outermost_Al_and_O_ang": 1.17, "its_most_changed_bonds_free_and_adsorbed_ang": {"Al–C": [[1.94, 2.244], [1.949, 2.224]], "Al–O": [[1.698, 1.914]], "C–O": [[1.416, 1.441]]}, "largest_move_in_the_slab_but_for_H_ang": {"Al": 0.4}, "shortest_distance_to_its_periodic_images_ang": 5.82}, "parts_of_the_energy_eV": {"straining_the_slab": 2.26, "straining_the_adsorbate": 3.47, "between_its_periodic_images_without_the_slab": 0.0, "joining_the_two_in_those_shapes": -10.82}, "rVV10's_term_within_the_whole_eV": -0.61, "bader_charges_e": {"net_on_the_adsorbate's_atoms": 0.07, "at_its_closest_bonds_before_and_after": {"adsorbate O (which had bonds to 1 C and 1 Al)": [-1.43, -1.45], "adsorbate Al (which had bonds to 2 C and 1 O)": [2.4, 2.55], "surface O (which had bonds to 3 Al)": [-1.71, -1.75], "adsorbate C (which had bonds to 1 Al and 3 H)": [-0.76, -0.84]}}, "dipole_of_the_free_adsorbate_debye": 0.88, "shift_of_the_vacuum_level_on_adsorption_eV": -0.59, "structure": {"about": "In Å, from the slab's nearest atom, with z along the outward normal.", "cell_ang": [[12.576, 0.0, 0.0], [-6.288, 10.891, 0.0], [0.0, 0.0, 31.0]], "adsorbate": ["Al 0.86 2.57 0.72", "C -0.66 3.69 1.94", "H 0.07 3.71 2.75", "H -1.41 2.93 2.16", "H -1.18 4.65 2.14", "C 2.59 3.28 1.93", "H 2.38 4.32 2.18", "H 3.68 3.18 2.09", "H 2.25 2.65 2.76", "C 2.36 -0.33 2.55", "C 0.97 0.25 2.75", "C -0.04 -0.81 3.15", "O 0.49 0.89 1.55", "H 2.74 -0.72 3.49", "H 3.05 0.42 2.18", "H 2.31 -1.14 1.82", "H 1.00 1.03 3.53", "H -1.03 -0.38 3.27", "H -0.09 -1.59 2.38", "H 0.26 -1.29 4.08"], "nearest_atoms_of_the_slab": ["Al 0.00 0.00 0.00", "O 0.65 3.97 -0.55", "O 2.18 2.03 -0.56", "O -0.25 1.68 -0.58", "Al 3.49 3.10 -0.01", "Al -0.93 4.56 0.02", "O 1.49 -0.62 -0.59", "Al 0.85 2.55 -1.96", "O 4.13 0.07 -0.50", "O 3.16 -2.68 -0.51", "O 3.27 4.70 -0.58", "O -2.21 3.58 -0.58", "O 5.03 2.50 -0.48", "O -1.19 6.19 -0.48", "Al 4.45 -1.60 -0.45", "O -1.28 -1.04 -0.48", "O 0.58 -3.04 -0.50", "Al 1.77 5.14 -1.42", "Al -1.84 2.05 -1.42", "Al 2.63 0.47 -1.42", "O -2.93 0.96 -0.50", "Al 1.74 -2.11 -1.66", "O 1.37 6.63 -0.50", "O 2.03 3.70 -2.73", "O -0.74 3.00 -2.74", "O 1.26 0.95 -2.74", "O -3.85 5.58 -0.50", "O 5.83 5.11 -0.50"]}}, "orbital_levels_from_the_vacuum_eV": {"about": "A thin slab's edges differ from a thick crystal's, and may be those of either face. An empty level within 1.2 eV of the vacuum is left out.", "r²SCAN+rVV10": {"clean_slab_over_the_whole_zone": {"highest_filled": -6.63, "lowest_empty": -1.29}, "free_adsorbate": {"highest_filled": -6.43}, "with_the_adsorbate_on_the_mesh": {"highest_filled": -6.03, "shares_of_those_on_the_adsorbate": [0.01]}}, "HSE06": {"clean_slab_over_the_whole_zone": {"highest_filled": -7.37}, "free_adsorbate": {"highest_filled": -7.13}, "with_the_adsorbate_on_the_mesh": {"highest_filled": -6.78, "shares_of_those_on_the_adsorbate": [0.0]}}}, "runs_below": "They are those on the slab with its adsorbate, and any that ran out of memory. The references' had like inputs, and are left out with their warnings. The first steps were stopped after six on purpose, which the DFT code can call a failure.", "run_times": ["run in the DFT code that needed more memory: 39 s on 8 vCPUs (AMD EPYC).", "relaxations with a learned potential, and not DFT (160 atoms): 48 s on one shared H100.", "search for poses with the learned potential PET-MAD-S 1.6.0 and D3 (160 atoms): 1,506 s on 16 vCPUs (Intel Xeon).", "r²SCAN+rVV10 first steps from several poses in the DFT code, 4 runs (160 atoms): 361 to 832 s each on 8 vCPUs (AMD EPYC, Intel Xeon).", "r²SCAN+rVV10 relaxation, 6 runs (160 atoms): 126 to 472 s each on 8 vCPUs (AMD EPYC, Intel Xeon).", "r²SCAN+rVV10 single point, 2 runs (160 atoms): 141 to 319 s each on 8 vCPUs (AMD EPYC).", "rev-vdW-DF2 and RPBE single points, 2 runs (160 atoms): 75 to 76 s each on 8 vCPUs (Intel Xeon).", "HSE06 single point, 2 runs (160 atoms): 14 to 16 s each on one H200.", "ωB97M-V single point, 2 runs (160 atoms): 18 to 22 s each on one H200."]}